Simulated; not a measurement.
{"formula": "InMo6Se4S4", "space_group": "P1", "property": "plasma frequency and Fermi velocity", "method": {"name": "r²SCAN", "program": "The DFT code and BoltzTraP2 26.3.1", "known_error": "In our tests on 28 metals, its plasma frequencies missed the measured ones by 13% in the median and were mostly too high, most of all in the magnets Fe and FeSn, at 1.7 and 2.6 times the measured."}, "notes": ["BoltzTraP2 interpolated the bands from 992 irreducible k-points. The sums over the Fermi surface are at 300 K, without spin–orbit coupling. The plasma frequency is Drude's, unscreened. All electrons are taken to have one mean free path λ, which isn't calculated. Correlations that make electrons heavier are left out."], "caution": "The crystal's structure or ground state is in some doubt; see the notes after the results.", "values": {"plasma_frequency_eV": 1.2, "rms_fermi_velocity_1e5_m_per_s": 1.46, "resistivity_times_mean_free_path_1e-16_ohm_m2": 53.4, "lowest_plasma_frequency_eV": 1.01, "highest_plasma_frequency_eV": 1.41, "resistivity_times_mean_free_path_along_best_axis_1e-16_ohm_m2": 40.4, "resistivity_times_mean_free_path_along_worst_axis_1e-16_ohm_m2": 73.3}, "structure": {"cell": {"a": 6.715, "b": 6.686, "c": 6.783, "alpha": 93.7, "beta": 95.68, "gamma": 92.66}, "sites": [["In", "1a", 0, 0, 0], ["Mo", "1a", 0.2469, 0.6257, 0.3093], ["Mo", "1a", 0.4249, 0.3062, 0.4408], ["Mo", "1a", 0.4707, 0.6658, 0.6602], ["Mo", "1a", 0.5608, 0.487, 0.1328], ["Mo", "1a", 0.5984, 0.8377, 0.3506], ["Mo", "1a", 0.7813, 0.5242, 0.4915], ["Se", "1a", 0.1478, 0.4505, 0.6249], ["Se", "1a", 0.3811, 0.8138, 0.0153], ["Se", "1a", 0.6451, 0.3405, 0.7733], ["Se", "1a", 0.7543, 0.1959, 0.2716], ["S", "1a", 0.2378, 0.3107, 0.1148], ["S", "1a", 0.3034, 0.9463, 0.5069], ["S", "1a", 0.7948, 0.8475, 0.6761], ["S", "1a", 0.8764, 0.6897, 0.186]], "relaxed_in": "r²SCAN", "starting_structure": "a calculated one from the Materials Project"}, "ground_state": {"method": "r²SCAN", "program": "dft", "energy_above_hull_meV_per_atom": 15, "magnetic_order": "none"}, "notes_on_the_results": {"notes": ["The plasma frequency is 1.41 eV at 16° from [111], 1.15 at 8° from [1−10] and 1.01 at 19° from c, with a root mean square of 1.20. On their own k-mesh, these sums have 0.52 states per eV and atom at the Fermi level.", "The resistivity times λ is 40.4 × 10⁻¹⁶ Ω m² at 15° from [111], 56.2 at 11° from [1−10] and 73.3 at 23° from c, with a harmonic mean of 53.4.", "The remaining notes are on the crystal's structure and ground state.", "The crystal's relaxation moved far from the starting structure."]}, "run_times": {"this_property": ["r²SCAN single point with band energies, 5 runs (15 atoms, 150 k-points): from 42 s (bands at 126 k-points) to 82 s (bands at 320 k-points) on 16 vCPUs, summing to 4.6 min.", "BoltzTraP2, band interpolation and Boltzmann transport, 3 runs (15 atoms, 5 bands): from 3 s (126 irreducible k-points) to 6 s (992 irreducible k-points) on 4 vCPUs (AMD EPYC), summing to 12 s.", "Together these used 75 vCPU-minutes."]}}